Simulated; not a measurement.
{"formula": "Sc8IrIn2", "space_group": "Immm", "property": "magnetic moments under pressure", "method": {"name": "r²SCAN, from cells of slightly less and more volume with the shape and atoms relaxed, at 0 K", "program": "dft", "known_error": "In our tests of r²SCAN on three strongly magnetic metals, the net moment's fall with pressure was within 12% of the measured one in two of them, but three times too small in YFe₂, and in 29 crystals whose d ln m/d ln V was 1 or more, another meta-GGA found no magnetic order in half, and typically differed by a factor of two in the rest."}, "notes": ["The values leave out spin–orbit coupling.", "The remaining notes are on the crystal's structure and ground state.", "r²SCAN can give a metal moments that are too large, or that the real one lacks, and can choose the wrong order."], "values": {"log_moment_slope_with_log_volume": 0.07, "hydrostatic_bulk_modulus_GPa": 72.4}, "structure": {"cell": {"a": 5.048, "b": 6.605, "c": 14.847}, "sites": [["Sc", "4g", 0, 0.2456, 0], ["Sc", "4i", 0, 0, 0.1866], ["Sc", "8l", 0, 0.2379, 0.3706], ["Ir", "2b", 0, 0.5, 0.5], ["In", "4j", 0.5, 0, 0.3143]], "relaxed_in": "r²SCAN", "starting_structure": "a calculated one from the Alexandria database"}, "ground_state": {"method": "r²SCAN", "program": "dft", "energy_above_hull_meV_per_atom": 60, "magnetic_order": "ferromagnetic"}, "notes_on_the_results": {"notes": ["With 2% less and more volume (steps of 0.02 in ln V), and the shape and atoms relaxed, in the same magnetic order, the pressure changes by +1.50 and −1.39 GPa, which is a bulk modulus of 72.4 GPa. Each 1% of volume changes a by 0.32%, b by 0.32% and c by 0.37%.", "The integral of the spin density's size, which is 0.42 μB per atom, changes by −0.10% when squeezed and by +0.16% when stretched, so d ln m/d ln V is 0.07. The net moment changes by +0.008 and −0.006 μB per formula unit."]}, "run_times": {"this_property": ["r²SCAN relaxation in a fixed cell, 6 runs (11 atoms, 432 k-points, spin-polarised): from 37 s (1 step) to 64 s (4 steps) on 16 vCPUs, summing to 5.2 min."]}}